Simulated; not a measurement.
{"formula": "Cu2ZnSiTe4", "space_group": "I-42m", "property": "point defect", "of": {"defect": "N on Te's site"}, "method": {"name": "DD-RSH-CAM supercell at one k-point, with the atoms relaxed from where r²SCAN+rVV10 left them after a search in PBEsol, and corrected for its size, with r²SCAN+rVV10's changes of energy in a larger supercell of 128 atoms", "program": "VASP 6.6.1, with our DFT code for the band gap and the permittivities, and pydefect 0.10.1 for the correction", "known_error": "Four deep acceptors' levels were 0.4 to 1.2 eV deeper than measured; those tests had no larger supercell and no relaxation in the hybrid."}, "notes": ["Charges from +1 to −1 were calculated, in a supercell of 48 atoms whose images lie 11.1 Å apart. There, at one mean-value k-point, away from Γ, VASP relaxed 15 defect structures with PBEsol, and then, with r²SCAN+rVV10, the best at each charge that the defect held. A relaxation stops, often at its first step in the second functional, once it is predicted to gain under 4 meV more in the first or 8 meV in the second, and that gain is counted. One that runs out of steps may have up to 50 meV left. The size correction (after Kumagai and Oba) uses a static permittivity of 12.6 to 12.7 by axis.", "Only the nearest neighbours are listed, so longer bonds may be left out.", "A shallow level's depth isn't the hybrid's own, since the model takes its mass and permittivity from the study in r²SCAN.", "The remaining notes are on the crystal's structure and ground state.", "r²SCAN+rVV10 puts Cu's and Ag's filled d levels too high, so such a compound's gap is typically 0.6 to 1.1 eV too narrow, and can close.", "With spin–orbit coupling a gap in r²SCAN+rVV10 is usually too narrow, so it needn't be nearer the real one than the gap without."], "caution": "Some of these results are doubtful; see the notes after them.", "values": {"host_band_gap_eV": 1.38, "stable_charges": [0, -1], "transition_levels": [{"charges": "0/-1", "above_valence_band_eV": 0.04, "below_conduction_band_eV": 1.34, "kind": "shallow acceptor"}]}, "structure": {"cell": {"a": 5.947, "c": 11.842}, "sites": [["Cu", "4d", 0, 0.5, 0.25], ["Zn", "2a", 0, 0, 0], ["Si", "2b", 0, 0, 0.5], ["Te", "8i", 0.2422, 0.2422, 0.3703]], "relaxed_in": "r²SCAN+rVV10", "starting_structure": "a calculated one from the Materials Project"}, "ground_state": {"method": "r²SCAN+rVV10", "program": "our DFT code", "energy_above_hull_meV_per_atom": 11, "magnetic_order": "none"}, "notes_on_the_results": {"notes": ["VASP then relaxed the perfect cell and three of the defect's structures in DD-RSH-CAM, on the same lattice but without dispersion forces. The perfect cell's atoms moved by up to 0.05 Å, which gained 0.25 eV, and the defect's structures were given the same moves beforehand. The valence-band top is the perfect cell's highest level, moved by r²SCAN's step from its k-point to the true top. The gap of 1.38 eV is DD-RSH-CAM's by our DFT code on r²SCAN's structure, plus the 0.17 eV by which relaxing widened it at the cell's k-point. These values leave out spin–orbit coupling, which narrows the ground state's gap by 0.17 eV. DD-RSH-CAM's share of exact exchange falls from 100% at short range to 9% at long range, which is the inverse of the crystal's electronic permittivity, and is half way between at 0.4 Å. In our tests DD-RSH-CAM gives Cu₂O its measured gap, but makes those of CuCl, CuBr and CuI 0.5 to 0.8 eV too wide.", "With r²SCAN+rVV10, VASP also relaxed the states that are stable or nearly so in a larger supercell, of 128 atoms whose images lie 16.8 Å apart, and corrected them likewise. That changed their energies by −0.04 eV at −1. DD-RSH-CAM wasn't run in that cell, and its energies at those charges are given the same changes.", "As the Fermi level rises through the gap, the defect's charge goes from 0 to −1. (0/−1) is shallow: no deeper state of its hole was found, and a hydrogen-like model with a calculated band mass of 0.46 free-electron masses binds it by roughly 0.039 eV. No positive state was found to be stable in the gap.", "Counting from the valence-band top, the study from r²SCAN+rVV10's energies, in HSE06's gap of 1.0 eV, has (0/−1) shallow, about 0.039 eV from the valence-band top by a hydrogen-like model.", "At a charge of −1, it has 1 Si at 1.68 Å, 2 Cu at 2.01 Å and 1 Zn at 2.02 Å, where Te had 1 Si at 2.51 Å, 2 Cu at 2.56 Å and 1 Zn at 2.67 Å, and lies 0.4 Å off the site, and 2 Cu atoms have moved 0.8 Å towards the defect's site.", "In DD-RSH-CAM some of the charge is in a band at a charge of 0, so that state is left out.", "The defect's own relaxation in DD-RSH-CAM gained 0.17 eV at +1 and 0.03 eV at −1.", "These further numbers aren't settled. A state at a charge of 0 isn't counted, since some of the charge is in a band. If it is counted, then by DD-RSH-CAM's own states, at +1, 0 and −1, (0/−1) lies 0.12 eV above the valence-band top. The energy of so spread a hole depends on the cell. At its one k-point, the perfect crystal's highest filled level lies 0.14 eV below the valence-band top, and the hole gains up to 0.16 eV by exchange with itself."]}, "run_times": {"this_property": ["Our DFT code, r²SCAN DFPT permittivity and Born charges with their ground state (8 atoms, 200 k-points, further k-points of its own for the field's response): 82 s on 4 vCPUs (AMD EPYC 9R45).", "Our DFT code, RPA@r²SCAN dielectric matrix at one q-point with its ground state (8 atoms, 4 k-points, 874 empty bands, 150 eV screening cutoff): 21 s on 16 vCPUs (AMD EPYC).", "Our DFT code, DD-RSH-CAM single point (8 atoms, 75 k-points): 45 s on 16 vCPUs (AMD EPYC).", "Our DFT code, DD-RSH-CAM's screened stand-in single point with band energies (8 atoms, 75 k-points, bands at 3 k-points): 79 s on 16 vCPUs (AMD EPYC).", "Our DFT code, r²SCAN single point, 2 runs (8 atoms): 11 s (200 k-points) and 14 s (75 k-points) on 4 vCPUs (Intel Xeon).", "Our DFT code, r²SCAN single point with band energies, 3 runs (8 atoms): from 9 s (5×5×5 k-mesh, bands at 4 k-points) to 24 s (147 k-points, bands at 70 k-points) on 4 vCPUs (Intel Xeon 6975P-C), summing to 44 s.", "Our DFT code, HSE06 single point with band energies (8 atoms, 75 k-points, bands at 3 k-points): 61 s on 16 vCPUs (AMD EPYC).", "Our DFT code, r²SCAN DFPT Γ-point phonons, permittivity and Born charges with their ground state (8 atoms, 200 k-points, further k-points of its own for the field's response): 5.5 min on 4 vCPUs (Intel Xeon Platinum 8488C).", "pydefect, finite-size charge corrections, 17 runs: 2 to 3 s each on 4 vCPUs, summing to 36 s.", "Its runs, timed or not, include those on the perfect crystal, and the semilocal search for the defect's structures."]}}